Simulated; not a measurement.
{"formula": "TiCoCuIn", "space_group": "F-43m", "property": "altermagnetism and spin splitting", "method": {"name": "r²SCAN", "program": "dft", "known_error": "Its classing of a given order agreed with a second analysis for all 137 antiferromagnets in our tests, so it is as sure as the calculated order and structure."}, "notes": ["In the calculated order, spins are opposed in half of the Co–Co pairs at 4.35 Å and in all at 6.16 Å. The real crystal's pattern can be another.", "The remaining notes are on the crystal's structure and ground state.", "r²SCAN puts the magnetic metals Cr, Fe and Co too low in energy beside many of their compounds, so one that has been made can seem unstable, most of all where that element is among its competing phases.", "r²SCAN can give a metal moments that are too large, or that the real one lacks, and can choose the wrong order."], "caution": "The crystal's structure or ground state is in some doubt; see the notes after the results.", "structure": {"cell": {"a": 6.157}, "sites": [["Ti", "4a", 0, 0, 0], ["Co", "4c", 0.25, 0.25, 0.25], ["Cu", "4d", 0.75, 0.75, 0.75], ["In", "4b", 0.5, 0.5, 0.5]], "relaxed_in": "r²SCAN", "starting_structure": "a calculated one from the Open Quantum Materials Database"}, "values": {"is_altermagnet": false, "largest_spin_moment_within_a_sphere_μB": 1.56}, "ground_state": {"method": "r²SCAN", "program": "dft", "energy_above_hull_meV_per_atom": 62, "magnetic_order": "antiferromagnetic"}, "notes_on_the_results": {"notes": ["It isn't an altermagnet, since a translation takes one spin's atoms to the other's, which makes the two spins' bands the same at every k-point. None of the orders that were searched is one.", "The remaining notes are on the crystal's structure and ground state.", "In its magnetic order, a distortion shifts atoms by up to 0.01 Å, which is averaged out in the structure that is given."]}}